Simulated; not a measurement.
{"property": "core-level binding energies and their shifts (XPS)", "surface": "bare Ru(0001)", "species": "AlMe2(OiPr) (isopropoxodimethylaluminium), after a reaction on the surface. It is split into C4H10AlO (bonded to the surface's Ru) and CH3 (bonded to the surface's Ru). Within the adsorbate 1 Al–C bond opened.", "structure_from": "r²SCAN+rVV10 in our DFT code relaxed it, after a search with a learned potential. That search was for the whole adsorbate and met this product on the way, so other products may lie lower, and the barrier to it wasn't calculated. In that functional it lies at -3.15 eV from the clean slab and the free adsorbate.", "series": ["Core levels of the products of the adsorption of compounds of Al on bare Ru(0001), changing the ligands", "Core levels of the products of the adsorption of AlMe2(OiPr) on the close-packed faces of bare metals, changing the metal", "Core levels of the products of the adsorption of AlMe2(OiPr) on the metals, nitrides and oxides that meet in selective deposition, changing the surface", "Core levels of the products of the adsorption of AlMe2(OiPr) on Ru(0001), changing how the surface is ended"], "slab": "The slab was cut from the bulk crystal, with 4 atomic layers. The lowest 2 are held at the bulk's places. Here its cell has 64 Ru, Al, 5 C, 13 H and O in all, on 1.01 nm², which makes 0.99 of the added species per nm².", "definition": "A binding energy is the energy that takes one electron out of that atom's core shell, with the other electrons relaxed and the nuclei held, as in the main line of an X-ray photoelectron spectrum (XPS). It counts from the Fermi level. For a shift from a gas, the clean face's work function is added. A shift is this line less the other, so that a positive one is a higher binding energy. Its initial-state part is the change in the depth of the shell's Kohn–Sham level without a hole, and its final-state part is the rest, which is negative where the hole is better screened. Satellites, multiplets and vibrations are left out.", "method": "Plane-wave PAW DFT in VASP 6.6.1, in r²SCAN, RPBE and PBEsol, all on that one structure, with a cutoff of 450 eV, real-space projectors, Gaussian smearing of 0.15 eV, a shifted 3×3 mesh, and the Coulomb kernel cut off across the vacuum. The PAW files are Ru, Al_GW, C, H and O. Each energy is the difference of two self-consistent total energies, with and without the hole (ΔSCF). The hole is spherical and has no spin, and the rest of the core is frozen. The runs have no spin. The electron goes to the Fermi level. Our own classical correction, for a charge and its mirror image with the calculated dipole, takes out the repulsion of the hole's periodic images. Charges are Bader's, from critic2, and count the hole's own. They're only a rough guide to a shift, since a hole makes its atom's basin swell, and the border between two atoms of one element moves easily. So a species' gain of Bader electrons overstates what the hole draws from the slab, most of all where its atom is bonded to the surface. A bond here is a distance within about 0.4 Å of the sum of two covalent radii. For H that is 0.3 Å, so a line's fragment may be named without an H that bridges to the surface.", "scale": "The calculation gives only differences, so each functional is made to match one measured line of each element, which no shift depends on: Al 2p3/2 at 72.7 eV from the Fermi level in aluminium (as given by Preobrajenski et al., 2021); O 1s at 539.9 eV in H2O gas (as given by Ozaki et al., 2016); C 1s at 290.84 eV in CH4 gas (as given by Wang and Chong, 2025); Ru 3d5/2 at 280 eV from the Fermi level in ruthenium (as given by the X-Ray Data Booklet).", "known_errors": "Our lab check was on faces of metals, clean and with atoms or small molecules. r²SCAN missed 19 measured shifts of the substrate's own top atoms by 0.07 eV on average, or 20% of their mean size (RPBE by 0.06 eV and PBEsol by 0.06 eV), and by 0.1 at most, and had the right sign in 15 of the 15 of 0.2 eV or more. It missed 34 binding energies by 0.20 eV on average, or 0.05% (RPBE by 0.26 eV and PBEsol by 0.27 eV), and by 0.7 at most. In a change of those from one species or surface to another it missed by 0.29 eV, or 23% of the changes' mean size. That met our own marks. It had no case like this one, with such a species on this sort of substrate, so these values' errors may be larger. The scale of Al is set in a metallic crystal, and carries over to other materials less well. On such scales r²SCAN's binding energies of gases were off from measurements by -0.1 to +0.1 eV for Sn, -1.2 to -0.3 eV for Ti, -1.1 to -0.3 eV for Cr, +0.3 to +0.4 eV for Fe and +0.2 to +0.9 eV for Co (at most 0.3%), and no other element was tested. A distance between such a line and another element's has that error too, and shifts between like compounds should be surer. On the molecules by which we chose the PAW files, r²SCAN's shifts differed on average from those of all-electron PySCF, whose whole core relaxes, by 0.15 eV for Al (6%; 6 molecules; 0.09 eV in the final-state part alone), 0.03 eV for O (2%; 8 molecules; 0.05 eV in the final-state part alone), 0.05 eV for C (1%; 10 molecules; 0.03 eV in the final-state part alone) and 0.34 eV for Ru (5%; 3 molecules; 0.07 eV in the final-state part alone). In tests on Al, Cu or Ru, a line moved by 0.02 eV on average and 0.07 at most with the holes twice as far apart, at the same coverage (6 holes, in PBEsol); by 0.01 eV on average and 0.02 at most with a finer k-mesh (6 holes, in PBEsol); by 0.04 eV on average and 0.14 at most with a cutoff of 600 eV and exact projectors (6 holes, in r²SCAN). At the top of a tall species the holes' distance moved one by 0.11 eV. No thicker slab of a metal was tested. No shift of a surface species from a free molecule was checked against measurements, and such a one also has the error of the face's vacuum level. The lines are for this coverage, and include the field of the species in the other cells. In three PBEsol tests outside metals, a quarter of the coverage moved a line by 0.14 to 0.37 eV, or 14 to 27% of the species' change to the vacuum level. A line also depends on its structure: bonds 0.02 Å shorter moved one molecule's Hf 4f by 0.22 eV.", "substrate": {"about": "Its own lines are of a hole in a supercell of 96 atoms of the bulk crystal, at the slab's calculated lattice. The scales' crystals have lattices of their own, so even a pure metal's line can differ a little from the one that sets its scale.", "binding_energy_eV": {"Ru 3d5/2": {"r²SCAN": 279.99, "RPBE": 280.0, "PBEsol": 279.99}}, "clean_face's_work_function_eV": {"r²SCAN": 5.05, "RPBE": 4.87, "PBEsol": 5.17}, "work_function_with_the_species_in_r²SCAN_eV": 4.14}, "lines": [{"line": "Al 2p3/2", "atom": "Al1", "which_is": "Al in C4H10AlO, bonded to O and C, and to 2 Ru of the surface", "atoms_like_it_with_itself": 1, "bond_lengths_ang": {"O": [1.8], "C": [1.95], "surface Ru": [2.59, 2.61]}, "height_over_the_clean_face's_outermost_heavy_atom_ang": 2.1, "binding_energy_eV": {"r²SCAN": 72.5, "RPBE": 72.56, "PBEsol": 72.54}, "shifts": [{"from": "free AlMe2(OiPr)'s Al bonded to O and 2 C", "eV": {"r²SCAN": -1.89, "RPBE": -1.92, "PBEsol": -1.66}, "initial-state_part_in_r²SCAN_eV": 1.29, "final-state_part_in_r²SCAN_eV": -3.18}], "in_r²SCAN": {"bader_charge_without_and_with_the_hole_e": [2.05, 1.37], "species'_gain_of_bader_electrons_with_the_hole": 1.52, "correction_for_the_hole's_images_already_included_eV": -0.01}}, {"line": "O 1s", "atom": "O2", "which_is": "O in C4H10AlO, bonded to C and Al, and to Ru of the surface", "atoms_like_it_with_itself": 1, "bond_lengths_ang": {"C": [1.43], "Al": [1.8], "surface Ru": [2.16]}, "height_over_the_clean_face's_outermost_heavy_atom_ang": 2.2, "binding_energy_eV": {"r²SCAN": 531.12, "RPBE": 531.12, "PBEsol": 531.27}, "shifts": [{"from": "free AlMe2(OiPr)'s O bonded to C and Al", "eV": {"r²SCAN": -0.63, "RPBE": -0.71, "PBEsol": -0.48}, "initial-state_part_in_r²SCAN_eV": 2.11, "final-state_part_in_r²SCAN_eV": -2.74}], "in_r²SCAN": {"bader_charge_without_and_with_the_hole_e": [-1.32, -0.81], "species'_gain_of_bader_electrons_with_the_hole": 0.58, "correction_for_the_hole's_images_already_included_eV": -0.03}}, {"line": "C 1s", "atom": "C3", "which_is": "C in CH3, bonded to 3 H, and to 3 Ru of the surface", "atoms_like_it_with_itself": 1, "bond_lengths_ang": {"H": [1.11, 1.11, 1.12], "surface Ru": [2.28, 2.3, 2.3]}, "height_over_the_clean_face's_outermost_heavy_atom_ang": 1.7, "binding_energy_eV": {"r²SCAN": 284.15, "RPBE": 284.22, "PBEsol": 284.27}, "shifts": [{"from": "free AlMe2(OiPr)'s C bonded to 3 H and Al", "eV": {"r²SCAN": -0.38, "RPBE": -0.48, "PBEsol": -0.23}, "initial-state_part_in_r²SCAN_eV": 2.86, "final-state_part_in_r²SCAN_eV": -3.24}], "in_r²SCAN": {"bader_charge_without_and_with_the_hole_e": [-0.38, -1.21], "species'_gain_of_bader_electrons_with_the_hole": 0.7, "correction_for_the_hole's_images_already_included_eV": 0.0}}, {"line": "C 1s", "atom": "C4", "which_is": "C in C4H10AlO, bonded to H, O and 2 C", "atoms_like_it_with_itself": 1, "bond_lengths_ang": {"H": [1.11], "O": [1.43], "C": [1.51, 1.51]}, "height_over_the_clean_face's_outermost_heavy_atom_ang": 3.0, "binding_energy_eV": {"r²SCAN": 285.97, "RPBE": 285.92, "PBEsol": 285.93}, "shifts": [{"from": "free AlMe2(OiPr)'s C bonded to H, O and 2 C", "eV": {"r²SCAN": -0.88, "RPBE": -1.0, "PBEsol": -0.84}, "initial-state_part_in_r²SCAN_eV": 1.5, "final-state_part_in_r²SCAN_eV": -2.38}], "in_r²SCAN": {"bader_charge_without_and_with_the_hole_e": [0.54, -0.56], "species'_gain_of_bader_electrons_with_the_hole": 0.54, "correction_for_the_hole's_images_already_included_eV": -0.05}}, {"line": "C 1s", "atom": "C5", "which_is": "C in C4H10AlO, bonded to 3 H and Al", "atoms_like_it_with_itself": 1, "bond_lengths_ang": {"H": [1.09, 1.09, 1.09], "Al": [1.95]}, "height_over_the_clean_face's_outermost_heavy_atom_ang": 3.9, "binding_energy_eV": {"r²SCAN": 283.32, "RPBE": 283.42, "PBEsol": 283.4}, "shifts": [{"from": "free AlMe2(OiPr)'s C bonded to 3 H and Al", "eV": {"r²SCAN": -1.21, "RPBE": -1.28, "PBEsol": -1.1}, "initial-state_part_in_r²SCAN_eV": 0.78, "final-state_part_in_r²SCAN_eV": -1.99}], "in_r²SCAN": {"bader_charge_without_and_with_the_hole_e": [-0.73, -1.36], "species'_gain_of_bader_electrons_with_the_hole": 0.64, "correction_for_the_hole's_images_already_included_eV": -0.15}}, {"line": "C 1s", "atom": "C6", "which_is": "C in C4H10AlO, bonded to 3 H and C", "atoms_like_it_with_itself": 2, "bond_lengths_ang": {"H": [1.09, 1.09, 1.09], "C": [1.51]}, "height_over_the_clean_face's_outermost_heavy_atom_ang": 4.1, "doubt": "The hole draws much of an electron from the slab, although it lies over 4 Å above the surface. That state may be weak in a spectrum, whose main line would then lie higher.", "binding_energy_eV": {"r²SCAN": 284.91, "RPBE": 284.95, "PBEsol": 284.85}, "shifts": [{"from": "free AlMe2(OiPr)'s C bonded to 3 H and C", "eV": {"r²SCAN": -0.33, "RPBE": -0.44, "PBEsol": -0.3}, "initial-state_part_in_r²SCAN_eV": 1.35, "final-state_part_in_r²SCAN_eV": -1.68}], "in_r²SCAN": {"bader_charge_without_and_with_the_hole_e": [0.05, -1.11], "species'_gain_of_bader_electrons_with_the_hole": 0.49, "correction_for_the_hole's_images_already_included_eV": -0.17}}, {"line": "Ru 3d5/2", "atom": "Ru7", "which_is": "surface Ru bonded to 9 Ru, and to C of the species", "atoms_like_it_with_itself": 3, "bond_lengths_ang": {"Ru": "2.59 to 2.73", "species C": [2.3]}, "height_over_the_clean_face's_outermost_heavy_atom_ang": 0.0, "binding_energy_eV": {"r²SCAN": 279.78, "RPBE": 279.79, "PBEsol": 279.81}, "shifts": [{"from": "the substrate's own line", "eV": {"r²SCAN": -0.22, "RPBE": -0.21, "PBEsol": -0.18}, "initial-state_part_in_r²SCAN_eV": -0.17, "final-state_part_in_r²SCAN_eV": -0.05}], "in_r²SCAN": {"bader_charge_without_and_with_the_hole_e": [0.06, -0.22], "correction_for_the_hole's_images_already_included_eV": 0.0}}, {"line": "Ru 3d5/2", "atom": "Ru8", "which_is": "surface Ru bonded to 9 Ru, and to O of the species", "atoms_like_it_with_itself": 1, "bond_lengths_ang": {"Ru": "2.59 to 2.76", "species O": [2.16]}, "height_over_the_clean_face's_outermost_heavy_atom_ang": 0.0, "binding_energy_eV": {"r²SCAN": 279.93, "RPBE": 279.93, "PBEsol": 279.95}, "shifts": [{"from": "the substrate's own line", "eV": {"r²SCAN": -0.07, "RPBE": -0.07, "PBEsol": -0.05}, "initial-state_part_in_r²SCAN_eV": -0.02, "final-state_part_in_r²SCAN_eV": -0.05}], "in_r²SCAN": {"bader_charge_without_and_with_the_hole_e": [0.13, -0.16], "correction_for_the_hole's_images_already_included_eV": 0.0}}, {"line": "Ru 3d5/2", "atom": "Ru9", "which_is": "surface Ru bonded to 9 Ru, and to Al of the species", "atoms_like_it_with_itself": 2, "bond_lengths_ang": {"Ru": "2.58 to 2.75", "species Al": [2.59]}, "height_over_the_clean_face's_outermost_heavy_atom_ang": 0.0, "binding_energy_eV": {"r²SCAN": 279.55, "RPBE": 279.56, "PBEsol": 279.56}, "shifts": [{"from": "the substrate's own line", "eV": {"r²SCAN": -0.45, "RPBE": -0.44, "PBEsol": -0.43}, "initial-state_part_in_r²SCAN_eV": -0.41, "final-state_part_in_r²SCAN_eV": -0.04}], "in_r²SCAN": {"bader_charge_without_and_with_the_hole_e": [-0.45, -0.66], "correction_for_the_hole's_images_already_included_eV": 0.0}}], "agreement_of_the_functionals": {"shifts_whose_sign_they_agree_on": 8, "shifts_whose_sign_they_disagree_on": 0, "other_shifts_within_0.1_eV_of_zero_in_one_or_more": 1, "their_mean_span": "0.14 eV, or 21% of the shifts' mean size"}, "clean_face's_top_atoms'_binding_energies_in_r²SCAN_eV": ["Ru bonded to 9 Ru, 0.0 Å deep: 279.65", "Ru bonded to 12 Ru, 2.0 Å deep: 280.16"], "structure": {"about": "In Å, with z along the outward normal. The atoms with lines are numbered, and the rest of the species and the slab's nearest atoms follow.", "cell_ang": [[10.788, 0.0, 0.0], [-5.394, 9.343, 0.0], [0.0, 0.0, 22.0]], "atoms": ["Al1 0.00 0.00 0.00", "O2 1.58 0.86 0.05", "C3 4.23 -2.24 -0.42", "C4 2.29 1.83 0.82", "C5 -0.74 -0.44 1.75", "C6 1.43 2.34 1.96", "Ru7 5.58 -1.48 -2.12", "Ru8 1.57 0.89 -2.12", "Ru9 -1.18 0.87 -2.13", "H 3.35 -1.73 0.02", "H 5.13 -1.72 0.00", "H 4.25 -3.27 0.01", "H -1.54 -1.17 1.65", "H -1.17 0.45 2.24", "H 0.01 -0.86 2.42", "C 3.61 1.23 1.26", "H 4.21 1.98 1.78", "H 4.19 0.89 0.39", "H 3.44 0.38 1.92", "H 2.50 2.68 0.14", "H 0.50 2.75 1.57", "H 1.19 1.53 2.66", "H 1.96 3.12 2.50", "Ru 4.25 -3.78 -2.12", "Ru 2.92 -1.50 -2.13", "Ru 2.91 3.22 -2.15", "Ru 4.28 0.90 -2.15", "Ru -2.50 1.65 -4.22", "Ru 0.21 1.64 -4.19", "Ru 4.25 -0.69 -4.20", "Ru 2.91 1.64 -4.20", "Ru 5.61 -3.03 -4.20", "Ru -1.14 -0.70 -4.20", "Ru 1.54 -0.69 -4.20", "Ru 0.18 -1.50 -2.13", "Ru 6.95 -0.69 -4.20", "Ru -3.83 0.87 -2.15", "Ru -2.49 3.19 -2.15", "Ru -2.48 -1.46 -2.14", "Ru 0.19 3.21 -2.15", "Ru 6.97 -3.82 -2.15", "Ru 1.52 -3.82 -2.15"]}, "run_times": ["the ground state of a slab in VASP, in PBEsol and then RPBE and then r²SCAN (84 atoms): 2,105 s on 16 vCPUs (AMD EPYC).", "a core hole of a slab in VASP, in PBEsol and then RPBE and then r²SCAN, 9 runs (84 atoms): 1,578 to 3,059 s each on 16 vCPUs (AMD EPYC)."]}